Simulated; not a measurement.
{"formula": "Hg3NpSe2Cl6", "space_group": "C2/m", "property": "magnetic ordering temperature, exchange couplings and magnons", "method": {"name": "r²SCAN+U (U = 1 eV on Np) fit to collinear orders' energies, with a classical Monte Carlo", "program": "The DFT code and UppASD 6.0.2", "known_error": "Our tests had too few crystals with such spins to give its error."}, "notes": ["These values belong to the calculated collinear order, which may well not be the real one, and another order would have others.", "The couplings are from the energies of collinear orders, with the relaxed crystal held. 10 runs were made, in cells of up to 24 atoms. The k-meshes have 15 to 18 points.", "The remaining notes are on the crystal's structure and ground state.", "The ground state's moments on neptunium are the spins alone, without the orbital moments that spin–orbit coupling brings. The real moments on neptunium, and their order, may be quite different, or they may vanish.", "r²SCAN+U can choose the wrong magnetic order, or give one to a crystal that really has none."], "caution": "Some of these results are doubtful; see the notes after them.", "structure": {"cell": {"a": 15.391, "b": 7.616, "c": 6.664, "beta": 114.43}, "sites": [["Hg", "2a", 0, 0, 0], ["Hg", "4e", 0.25, 0.25, 0], ["Np", "2d", 0, 0.5, 0.5], ["Se", "4i", 0.1806, 0, 0.1414], ["Cl", "4i", 0.408, 0, 0.0651], ["Cl", "8j", 0.1125, 0.2524, 0.4801]], "relaxed_in": "r²SCAN+U (U = 1 eV on Np)", "starting_structure": "a calculated one from the Alexandria database"}, "values": {"curie_temperature_K": null}, "ground_state": {"method": "r²SCAN+U", "program": "dft", "energy_above_hull_meV_per_atom": 45, "magnetic_order": "ferromagnetic", "kind_of_order_is_decided_in_this_method": false}, "notes_on_the_results": {"notes": ["The fit is too poor for any of the figures below to be given as a value. Such a misfit comes from couplings of more than two spins, from orbitals that are filled differently in different orders, or from longer couplings than could be fitted.", "They are fitted to E = −Σ J e·e over pairs of unit vectors, so a positive J favours parallel spins. There are 4 couplings, out to 8.7 Å, which take in those of longer bonds. Of the couplings, 2 are too small to tell from none, and taken as none. The fit misses the energies by 0.01 meV per spin, where those energies span 0.04 meV per spin. The spins are Np 3.0 μB, by the orders' net moments. Spin–orbit coupling is left out, and the functional describes the f moments of Np badly, so what follows may be far from the truth.", "No coupling reaches 0.01 meV, so its spins are as good as free, and there are no values.", "The remaining notes are on the crystal's structure and ground state.", "The magnetic order is undecided, since the lowest states are too close to rank with confidence.", "The gap depends on the order: in r²SCAN+U and on the same k-points, another state, with opposed spins and no net moment, has a gap that is 0.05 eV wider."]}, "run_times": {"this_property": ["r²SCAN+U single point, 10 runs (24 atoms, spin-polarised): from 35 s (15 k-points) to 72 s (18 k-points) on 16 vCPUs (Intel Xeon), summing to 8.2 min."]}}